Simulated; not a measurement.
{"formula": "BiInO3", "space_group": "Pna2_1", "property": "a calculation that gave no result", "of": {"calculation": "a search for hops in a learned potential", "settings": {"ion": "In", "by": "interstitial"}}, "method": {"name": "a search for hops in a learned potential, for the crystal as relaxed in r²SCAN", "program": "UPET 0.3.1, and the DFT code"}, "notes": ["The remaining notes are on the crystal's structure and ground state.", "With spin–orbit coupling a gap in r²SCAN is usually too narrow, so it needn't be nearer the real one than the gap without."], "structure": {"cell": {"a": 5.965, "b": 5.624, "c": 8.436}, "sites": [["Bi", "4a", 0.062, 0.0049, 0], ["In", "4a", 0.0023, 0.5023, 0.2208], ["O", "4a", 0.0457, 0.611, 0.4619], ["O", "4a", 0.1671, 0.163, 0.2254], ["O", "4a", 0.2045, 0.197, 0.6427]], "relaxed_in": "r²SCAN", "starting_structure": "a calculated one from the Materials Project"}, "ground_state": {"method": "r²SCAN", "program": "dft", "energy_above_hull_meV_per_atom": 29, "magnetic_order": "none"}, "notes_on_the_results": {"notes": ["No barrier is given for interstitial In, since the search in the learned potential failed to reach the saddle of a hop that may decide the barrier, and a second search, in PET-OMat, gave no sound path either. So DFT had no sound path to calculate. The search ran in the learned potential PET-MAD, in a supercell of 80 atoms that repeats every 11.2 Å, with the crystal's lattice held. The interstitial and its saddles were then relaxed again in a cell of 320 atoms (16.4 Å), whose energies are given. The potential has no notion of charge. The interstitial can rest in several forms. Form A is at (0.00, 0.17, 0.46), with 4 O at 2.09 to 2.45 Å and 1 Bi at 2.67 Å (1 atom of Bi has moved 1.7 Å). Form B, which is 0.66 eV lower, is at (0.29, 0.24, 0.44), with 3 O at 2.10 to 2.27 Å, 1 more O at 2.64 Å and 2 Bi at 2.64 to 2.93 Å. Form C, which is 0.34 eV lower, is at (0.45, 0.45, 0.29), with 3 O at 2.07 to 2.25 Å and 1 Bi at 2.64 Å (1 atom of O has moved 1.0 Å). Form D, which is 0.90 eV lower, is at (0.24, 0.92, 0.44), with 4 O at 2.05 to 2.19 Å, 1 more O at 2.45 Å and 2 Bi at 2.73 to 3.05 Å. Energies are counted from the interstitial's lowest form. The interstitial's lowest hops are one from form D to form D, of 3.57 Å in the ab plane, with its saddle at 0.40 eV (1.07 in the smaller cell); one from form D to form B, of 3.84 Å, at 0.49 eV (1.10 in the smaller cell); one from form D to form B, in which 2 atoms move together, by 2.93 and 2.50 Å, at 0.68 eV (1.19 in the smaller cell); one from form D to form B, in which 2 atoms move together, by 2.84 and 2.64 Å, at 0.93 eV (1.45 in the smaller cell); one from form B to form C, of 1.94 Å, at 0.95 eV in the smaller cell. A saddle that is given only for the smaller cell couldn't be followed into the larger. Of 40 candidate hops, 7 were followed to a saddle. As the potential relaxes them, without DFT, the hops that it followed to a saddle cross the crystal along a at 0.40 eV, which fails a check and may be far off. That figure doesn't count as a value. Halfway along, and roughly relaxed by the potential in the smaller cell, 2 hops whose saddles weren't reached lie at 0.59 eV and 0.62 eV. The search broke down there, so that is no result. Their bands had their highest images at 26.16 eV and 55.75 eV when given up, which is no result either. The search was then repeated with PET-OMat as the potential. As the potential relaxes them, without DFT, the hops that it followed to a saddle cross the crystal along c at 0.94 eV, which fails a check and may be far off. That figure doesn't count as a value. Halfway along, and roughly relaxed by the potential in the smaller cell, 2 hops whose saddles weren't reached lie at 0.02 eV (though its saddle is probably over 0.35) and 0.18 eV (though its saddle is probably over 0.35). The search broke down there, so that is no result. Their bands had their highest images at 28.01 eV and 26.54 eV when given up, which is no result either. Every barrier, place, length and energy here, but the perfect crystal's, comes from structures that the learned potential relaxed and DFT didn't. Fixed settings of the search for hops, unless a run says otherwise: BFGS relaxes the defect's forms to 0.015 eV/Å or for 150 steps, whichever comes first. Each hop is first relaxed halfway along, in up to 5 of the roomiest ways past the atoms in between. Only hops that may bear on a barrier, and a few more, get a band, by one of those ways. Another way gets one only if its middle lies below that band's top, so a lower way can be missed. A band starts with 5 to 9 images between its ends, and has springs of 1 eV/Å² and the improved tangent. FIRE moves it to 0.3 eV/Å or for 25 steps, and then, with its top image climbing and looser limits for the others, to 0.04 eV/Å or for 80 steps. A band that passes a resting place is split there. A top image that hasn't settled is then moved on its own, by BFGS. A hop is given up if its ends relax to other places, if over 0.12 eV/Å is left on its top image, or if an atom jumps over 2.2 Å between images. In a larger cell BFGS relaxes each form and saddle to 0.01 eV/Å or for 110 steps, with a saddle kept from moving along its band. Any band still running 120 minutes into the search is stopped, and so is any relaxation at 180 minutes. Within one search, any second potential only recalculates the energies, with no atom moved, and its figures aren't given here.", "The remaining notes are on the crystal's structure and ground state.", "Without spin–orbit coupling, a wide gap in r²SCAN of an oxide of Bi is typically within about 10% of the measured edge of absorption."]}, "run_times": {"this_calculation": ["The learned potential PET-MAD, relaxations and nudged elastic bands for an interstitial's hops, then single points of the smaller cell in PET-OMat (81 atoms, at least 7 paths, minima and saddles relaxed again with 321 atoms): 96 min on 16 vCPUs (AMD EPYC).", "The learned potential PET-OMat, relaxations and nudged elastic bands for an interstitial's hops, then single points of the smaller cell in PET-MAD (81 atoms, at least 8 paths, minima and saddles relaxed again with 321 atoms): 54 min on 16 vCPUs (Intel Xeon).", "Together these used 40 vCPU-hours."]}}